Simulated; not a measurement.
{"formula": "NaVO2F2", "space_group": "P2_1", "property": "point defect", "of": {"defect": "F vacancy", "site": ["F", "2a", 0.3587, 0.4985, 0.2423]}, "method": {"name": "DD-RSH-CAM supercell at one k-point, with the atoms held where r²SCAN left them after a search in PBEsol, and corrected for its size", "program": "Our DFT code for the hybrid's energies, with VASP 6.6.1 for the search and the defect's orbitals, our DFT code for the band gap and the permittivities, and pydefect 0.10.1 for the correction", "known_error": "Seven anion vacancies' levels were 0.2 eV from measured ones on average. Those checks against measurement, and any on this hybrid's levels in the notes, took its energies from VASP, and weren't repeated with our DFT code's, which are used here."}, "notes": ["The remaining notes are on the crystal's structure and ground state.", "In a chromate or an alkali metal's vanadate, the gap in r²SCAN can be too wide, as four were by 15 to 23% in our tests."], "caution": "Some of these results are doubtful; see the notes after them.", "values": {"host_band_gap_eV": 6.22, "stable_charges": [1, 0], "further_charges_may_be_stable": true, "transition_levels": [{"charges": "+1/0", "above_valence_band_eV": 3.08, "below_conduction_band_eV": 3.14}]}, "structure": {"cell": {"a": 6.38, "b": 3.532, "c": 7.151, "beta": 109.55}, "sites": [["Na", "2a", 0.1294, 0, 0.2143], ["V", "2a", 0.3638, 0.0394, 0.7854], ["O", "2a", 0.2162, 0.0427, 0.5582], ["O", "2a", 0.4065, 0.5116, 0.8598], ["F", "2a", 0.1237, 0.9988, 0.8873], ["F", "2a", 0.3587, 0.4985, 0.2423]], "relaxed_in": "r²SCAN", "starting_structure": "a measured one from the Crystallography Open Database"}, "ground_state": {"method": "r²SCAN", "program": "our DFT code", "energy_above_hull_meV_per_atom": 0, "magnetic_order": "none"}, "notes_on_the_results": {"notes": ["Charges from +1 to −1 were calculated, in a supercell of 72 atoms whose images lie 9.5 Å apart. There, at one mean-value k-point, away from Γ, VASP relaxed six defect structures with PBEsol, and then, with r²SCAN, the best at each charge that the defect held. A relaxation stops, often at its first step in the second functional, once it is predicted to gain under 4 meV more in the first or 8 meV in the second, and that gain is counted. One that runs out of steps may have up to 50 meV left. The size correction (after Kumagai and Oba) uses a static permittivity of 6 to 23 by axis. Of two sites it is on the one that is lowest at a charge of +1, by 0.08 eV in PBEsol. Its other charges were started only there, and on another site its levels may differ.", "VASP then ran DD-RSH-CAM on two of the defect's structures and on the perfect cell, with the atoms held. Those are the states that were stable in r²SCAN or might become so, and the hybrid hasn't tested any other charge. The valence-band top is the perfect cell's highest level, moved by r²SCAN's step from its k-point to the true top, and the gap of 6.2 eV is DD-RSH-CAM's by our DFT code. DD-RSH-CAM's share of exact exchange falls from 100% at short range to 31% at long range, which is the inverse of the crystal's electronic permittivity, and is half way between at 0.4 Å. Where a band edge is made of d levels whose shell isn't full, DD-RSH-CAM's gap can be far too wide: by 1 to 3 eV in the monoxides from MnO to NiO (Liu et al., 2020, J. Phys.: Condens. Matter 32, 015502). In our tests it is 0.7 eV too wide in TiO₂, whose shell is empty, and in LiCoO₂, whose cobalt has no moment, it is 6.5 eV where HSE06 gives 4.2. Our DFT code then ran each of VASP's DD-RSH-CAM supercells again, with its own PAW files, starting from VASP's spins, and sought no other spin. The hybrid's energies and forces, the potentials for its size corrections and the perfect cell's levels are all our DFT code's. VASP's runs give only the shapes and heights of the defect's orbitals, which decide whether a state counts, and the atoms' shares of the spin.", "As the Fermi level rises through the gap, the defect's charge goes from +1 to 0. (+1/0) lies 3.08 eV above the valence-band top and 3.14 eV below the conduction-band bottom. No negative state was found to be stable in the gap (but no starting structure put a second electron into the first one's distortion).", "Counting from the valence-band top, the study from r²SCAN's energies, in HSE06's gap of 3.9 eV, has (+1/0) at 2.51 eV. That puts (+1/0) 1.36 eV below HSE06's conduction-band bottom. That study's energy at a charge of 0 isn't plain r²SCAN's, whose self-interaction tends to spread a carrier. The trapped electron's energy is taken from its orbital, as calculated in the same structure without that carrier.", "At a charge of +1, its nearest V (at first 1.85 Å away) moves about 0.25 Å outwards, and its nearest Na (at first 2.26 Å away) moves about 0.1 Å outwards. At a charge of 0, with one unpaired electron and 70% of the atoms' spin on one V, its nearest V (at first 1.85 Å away) moves about 0.3 Å outwards, and its nearest Na (at first 2.26 Å away) moves about 0.1 Å outwards.", "At a charge of 0, DD-RSH-CAM leaves a force of 2.2 eV/Å, net of any in the perfect cell, on an atom, so that state might gain up to some tenths of an eV by relaxing. With self-interaction taken out, the study in r²SCAN traps an electron 1.36 eV from the conduction-band bottom, at a charge of 0. Methods can differ by half an eV or more on such a carrier, even on one structure.", "The study in r²SCAN has these doubts, which the hybrid hasn't tested. With the Fermi level at the valence-band top, O on F's site and a distant vacancy of O together cost 4.1 eV less, so there this vacancy may turn into such a pair."]}, "run_times": {"this_property": ["Our DFT code, r²SCAN DFPT permittivity and Born charges with their ground state (12 atoms, 60 k-points, further k-points of its own for the field's response): 14 s on 16 vCPUs (AMD EPYC).", "Our DFT code, RPA@r²SCAN dielectric matrix at one q-point with its ground state (12 atoms, 4 k-points, 633 empty bands, 150 eV screening cutoff): 13 s on 16 vCPUs (AMD EPYC).", "Our DFT code, DD-RSH-CAM single point (12 atoms, 60 k-points): 53 s on 16 vCPUs (AMD EPYC).", "Our DFT code, DD-RSH-CAM's screened stand-in single point with band energies (12 atoms, 60 k-points, bands at 4 k-points): 72 s on 16 vCPUs (AMD EPYC).", "Our DFT code, r²SCAN single point (12 atoms, 60 k-points): 9 s on 4 vCPUs (AMD EPYC).", "Our DFT code, HSE06 single point with band energies (12 atoms, 60 k-points, bands at 4 k-points): 59 s on 16 vCPUs (AMD EPYC).", "Our DFT code, r²SCAN single point with band energies (12 atoms, 128 k-points, bands at 4 k-points): 13 s on 4 vCPUs (AMD EPYC).", "Our DFT code, r²SCAN DFPT Γ-point phonons, permittivity and Born charges with their ground state (12 atoms, 60 k-points, further k-points of its own for the field's response): 30 s on 16 vCPUs (AMD EPYC).", "pydefect, finite-size charge corrections, 10 runs: 2 to 4 s each on 4 vCPUs (AMD EPYC), summing to 29 s.", "Our DFT code, DD-RSH-CAM single point of a supercell, 3 runs (1 k-point): from 85 s (72 atoms) to 26 min (71 atoms, spin-polarised) on 4 vCPUs (Intel Xeon), summing to 34 min.", "Its runs, timed or not, include those on the perfect crystal, and the semilocal search for the defect's structures."]}}